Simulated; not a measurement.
{"formula": "Sr3Ga2O6", "space_group": "I4/mmm", "property": "point defect", "of": {"defect": "Sr on Ga's site"}, "method": {"name": "HSE06 supercell at one k-point, with the atoms held where r²SCAN left them after a search in PBEsol, and corrected for its size", "program": "VASP 6.6.1, with our DFT code for the band gap and the permittivities, and pydefect 0.10.1 for the correction", "known_error": "This sort of defect wasn't checked systematically, but donors' levels deeper than 0.1 eV were 0.3 eV from measured ones on average, and anion vacancies' 0.5 eV; it binds localised holes less deeply than our study in r²SCAN, by up to 2 eV in the widest gaps."}, "notes": ["Charges from +1 to −1 were calculated, in a supercell of 99 atoms whose images lie 11.6 Å apart. There, at one mean-value k-point, away from Γ, VASP relaxed ten defect structures with PBEsol, and then, with r²SCAN, the best at each charge that the defect held. A relaxation stops, often at its first step in the second functional, once it is predicted to gain under 4 meV more in the first or 8 meV in the second, and that gain is counted. One that runs out of steps may have up to 50 meV left. The size correction (after Kumagai and Oba) uses a static permittivity of 11.2 to 17.3 by axis.", "This Sr has no valence electron left to give once the defect's charge is −1, so at +1 the further holes are on the host's atoms. Only the nearest neighbours are listed, so longer bonds may be left out.", "The remaining notes are on the crystal's structure and ground state.", "The gap in r²SCAN is typically 20 to 30% too narrow, by our tests."], "caution": "Some of these results are doubtful; see the notes after them.", "structure": {"cell": {"a": 3.851, "c": 20.169}, "sites": [["Sr", "2a", 0, 0, 0], ["Sr", "4e", 0, 0, 0.1816], ["Ga", "4e", 0, 0, 0.3962], ["O", "4e", 0, 0, 0.3037], ["O", "8g", 0, 0.5, 0.0845]], "relaxed_in": "r²SCAN", "starting_structure": "a calculated one from the Open Quantum Materials Database"}, "values": {"host_band_gap_eV": 2.85, "stable_charges": [1, -1], "transition_levels": [{"charges": "+1/-1", "above_valence_band_eV": 0.91, "below_conduction_band_eV": 1.94}]}, "ground_state": {"method": "r²SCAN", "program": "our DFT code", "energy_above_hull_meV_per_atom": 16, "magnetic_order": "none"}, "notes_on_the_results": {"notes": ["VASP then ran HSE06 on three of the defect's structures and on the perfect cell, with the atoms held. Those are the states that were stable in r²SCAN or might become so, and the hybrid hasn't tested any other charge. The valence-band top is the perfect cell's highest level, moved by r²SCAN's step from its k-point to the true top, and the gap of 2.8 eV is HSE06's by our DFT code.", "As the Fermi level rises through the gap, the defect's charge goes from +1 to −1. (+1/−1) lies 0.91 eV above the valence-band top and 1.94 eV below the conduction-band bottom. It takes more than one electron at once (negative U), and there the charge 0 lies 0.31 eV higher.", "Counting from the valence-band top, the study from r²SCAN's energies, in the same gap, has (+1/0) unsettled at 0.63 eV; (0/−1) at 0.94 eV. That study's energy at a charge of 0 isn't plain r²SCAN's, whose self-interaction tends to spread a carrier. The trapped hole's energy is taken from its orbital, as calculated in the same structure without that carrier.", "At a charge of −1, it has 5 O at 2.27 Å, where Ga had 5 O at 1.87 to 1.96 Å, and lies 0.3 Å off the site. At a charge of +1, it has 5 O at 2.26 to 2.41 Å, where Ga had 5 O at 1.87 to 1.96 Å, and lies 0.5 Å off the site, and one O atom has moved 2.4 Å off its site, and two O have formed a bond of 1.50 Å.", "At a charge of +1, HSE06 leaves a force of 0.8 eV/Å, net of any in the perfect cell, on an atom, so that state might gain up to some tenths of an eV by relaxing. With self-interaction taken out, the study in r²SCAN traps a hole 0.94 eV from the valence-band top, at a charge of 0. Methods can differ by half an eV or more on such a carrier, even on one structure.", "HSE06 often makes so wide a gap too narrow, by a few tenths of an eV or, in the widest, by over 2 eV, so levels may lie further from one edge or both than is given, and one just inside the true gap may be missed."]}, "run_times": {"this_property": ["Our DFT code, r²SCAN single point (11 atoms, 72 k-points): 7 s on 4 vCPUs (AMD EPYC).", "Our DFT code, HSE06 single point with band energies (11 atoms, 72 k-points, bands at 1 k-point): 27 s on 16 vCPUs (AMD EPYC).", "Our DFT code, r²SCAN single point with band energies (11 atoms, 144 k-points, bands at 4 k-points): 6 s on 4 vCPUs (AMD EPYC).", "Our DFT code, r²SCAN DFPT Γ-point phonons, permittivity and Born charges with their ground state (11 atoms, 100 k-points, further k-points of its own for the field's response): 22 s on 16 vCPUs (AMD EPYC).", "pydefect, finite-size charge corrections, 16 runs: 2 to 3 s each on 4 vCPUs, summing to 36 s.", "Its runs, timed or not, include those on the perfect crystal, and the semilocal search for the defect's structures."]}}